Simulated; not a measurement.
{"material": "amorphous Ga₅₀In₃₁W₁₉ oxide", "nominal_atomic_percent": {"Ga": 17.95, "In": 11.13, "O": 64.09, "W": 6.82}, "how_its_cells_were_made": "The learned potential PET-MAD-S 1.6 cooled 6 melts of about 102 atoms (starting temperature 3000 to 3500 K) at 67 to 77 K/ps, with its pressure corrected to DFT's, to 45% of their starting temperature, and then to 300 K in a few ps. VASP, in r²SCAN+rVV10 without spin, then relaxed each glass's atoms and volume at 0 K. Springs kept the hot anions from pairing. So fast a quench leaves more disorder than a real glass has, and the composition may really crystallise or unmix.", "cell": "Number 5 of 5. One cell's values scatter about the glass's.", "atoms_in_the_cell": {"Ga": 19, "In": 11, "O": 66, "W": 7}, "structure": {"method": "A learned potential's quench, last relaxed in r²SCAN+rVV10 by our DFT code.", "cubic_cell_side_angstrom": 11.023, "positions_angstrom": {"Ga": [[3.03, 1.92, 6.52], [0.11, 2.0, 4.25], [0.12, 1.74, 7.63], [10.1, 4.45, 1.99], [1.97, 3.55, 0.94], [4.75, 10.55, 1.23], [2.78, 8.99, 9.89], [2.69, 7.0, 7.22], [4.33, 5.97, 4.9], [8.59, 1.54, 5.72], [8.07, 3.43, 7.78], [6.99, 4.34, 3.21], [5.11, 3.04, 0.91], [5.7, 2.84, 5.44], [9.96, 6.33, 10.45], [9.6, 4.85, 5.13], [5.03, 3.57, 8.62], [0.44, 7.69, 4.87], [1.62, 4.54, 5.44]], "In": [[9.29, 6.71, 7.53], [4.31, 10.53, 4.39], [7.58, 1.25, 2.62], [1.36, 4.37, 8.82], [3.24, 2.19, 3.32], [1.11, 10.24, 6.29], [2.18, 6.29, 2.38], [6.74, 0.99, 10.25], [6.99, 8.35, 10.3], [7.33, 4.72, 10.62], [1.69, 0.33, 1.23]], "O": [[2.59, 3.02, 5.11], [8.25, 2.73, 9.72], [6.85, 6.13, 3.16], [5.15, 5.04, 0.05], [6.02, 10.14, 10.8], [5.27, 2.53, 10.14], [5.4, 4.51, 4.63], [10.54, 9.37, 4.94], [6.96, 2.67, 3.94], [8.99, 0.22, 9.45], [10.21, 2.77, 1.12], [5.47, 9.87, 5.98], [1.2, 1.82, 2.84], [2.98, 0.1, 6.06], [1.77, 2.54, 7.76], [0.91, 4.62, 2.1], [0.29, 10.01, 2.08], [1.76, 5.39, 7.04], [0.04, 3.76, 4.98], [4.57, 2.79, 7.04], [8.21, 6.7, 9.74], [8.97, 4.63, 3.42], [2.27, 1.97, 0.19], [5.6, 1.24, 1.46], [3.77, 4.9, 8.82], [10.65, 5.71, 8.89], [3.8, 9.62, 8.43], [6.73, 8.86, 8.26], [2.5, 5.75, 4.37], [6.95, 8.45, 4.36], [2.1, 4.88, 10.67], [4.74, 1.5, 4.61], [0.26, 10.92, 8.15], [0.8, 7.66, 3.07], [5.09, 7.36, 9.88], [9.48, 9.13, 0.21], [8.52, 8.06, 6.13], [3.31, 0.16, 2.65], [9.77, 8.6, 8.55], [4.29, 6.93, 6.41], [9.5, 2.34, 7.15], [6.71, 7.85, 1.24], [9.22, 8.17, 2.97], [9.16, 5.15, 0.59], [3.2, 10.01, 0.31], [3.2, 6.95, 0.76], [8.29, 1.11, 0.7], [9.34, 1.71, 4.06], [0.39, 1.07, 5.82], [0.03, 7.1, 0.71], [8.11, 10.47, 3.48], [4.44, 7.13, 3.37], [6.82, 3.71, 1.43], [7.14, 2.39, 6.51], [2.63, 7.27, 9.09], [6.69, 4.43, 8.61], [8.59, 4.9, 6.68], [8.4, 10.73, 6.08], [1.63, 8.24, 6.21], [5.3, 9.56, 2.73], [3.66, 3.67, 1.92], [0.96, 9.27, 10.04], [5.98, 0.52, 8.26], [10.53, 6.37, 5.62], [10.83, 2.71, 9.43], [10.92, 0.42, 10.91]], "W": [[10.43, 8.53, 1.74], [5.45, 9.95, 7.74], [10.35, 9.95, 9.53], [3.9, 6.11, 10.3], [6.12, 7.76, 2.93], [9.77, 1.86, 10.68], [8.62, 9.39, 4.9]]}}, "density": {"method": "The volume that VASP's r²SCAN+rVV10 gave after the learned potential's quench.", "known_error": "It was 4% from the measured density (root mean square) in 45 oxide glasses and dense films.", "g_per_cm3": 6.11}, "thermal_conductivity": {"method": "Calculated by the harmonic theory of Allen and Feldman, in r²SCAN+rVV10 without spin, by our plane-wave PAW DFT code. That relaxed the cell's atoms again at its volume, to 0.003 eV/Å, and found its force constants by perturbation theory, at 500 eV and Γ. They were interpolated to 4×4×4 wavevectors, with the long-ranged forces of the Born charges. A mode's diffusivity sums its couplings to the others by the heat flux, and we gave that sum's delta function a Gaussian's standard deviation of 1 meV, which is four spacings of the lower half of the modes. The modes have Bose–Einstein statistics, and the structure is frozen at every temperature. Anharmonicity, the long free paths of sound waves, any electrons' heat and a film's interfaces are left out.", "known_error": "It usually reads low, and it failed its check on films. For about 55 bulk oxide glasses at room temperature, it gave a median 0.8 of the measured value, and 0.65 to 1.1 for eight in ten. About a quarter of those were measured as diffusivities, which we multiplied by our own heat capacities. For 19 oxide and nitride films the median was 0.8 too, but that range was 0.5 to 1.6, and it predicted the changes between one laboratory's films no better than assuming none. In–Zn and In–Ga–Zn oxides read 0.45 to 0.75, and no oxide of Hf or Zr could be checked. Other temperatures are nearly unchecked, and the cold values can be much lower still, as Si₃N₄'s was at 100 K.", "cautions": ["Some of these results are doubtful; see the notes after them."], "at_300_k_w_per_m_k": 0.743, "along_x_y_and_z_at_300_k_w_per_m_k": [0.717, 0.762, 0.75], "by_temperature_w_per_m_k": {"100 K": 0.437, "150 K": 0.564, "200 K": 0.646, "250 K": 0.703, "300 K": 0.743, "400 K": 0.795, "500 K": 0.824, "600 K": 0.842}, "notes_on_the_results": {"cautions": ["In this cell, some interpolated modes away from Γ are imaginary, and are left out."]}}, "dielectric_response": {"method": "Perturbation theory in r²SCAN+rVV10 by our DFT code, on a shifted 2×2×2 mesh, with the ions' part from the harmonic modes at Γ. One soft mode can dominate that part in a cell.", "known_error": "These weren't themselves checked against measurements. In 356 oxide cells both constants were a median 2% above those of a method in VASP, whose static constant erred by about 25% against measured oxides. That one was 1.6 to 1.8 times too high for five of nine films with much La or Zr, and only 0.4 to 0.6 of the four highest measured constants, those of Nb₂O₅, SrTa₂O₆, LaLuO₃ and a bismuth borate.", "electronic_dielectric_constant": 3.95, "static_dielectric_constant": 16.8, "mean_born_charges_e": {"Ga": 3.04, "In": 3.49, "O": -2.06, "W": 5.73}}, "notes_on_the_results": {"remarks": ["One melt gave no relaxation. The relaxation stalled."]}, "run_times": ["r²SCAN+rVV10 relaxation, perturbation theory with a field and Allen–Feldman sums in our DFT code (103 atoms): 632 s on 16 vCPUs (AMD EPYC)."]}